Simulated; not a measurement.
{"formula": "CsPbCl3", "space_group": "Pnma", "property": "electronic permittivity and Born charges", "method": {"name": "HSE06 perturbation theory, with the ions held, on the structure from r²SCAN+rVV10", "program": "dft", "known_error": "In our tests of HSE06 on 19 crystals without moments, the electronic permittivity was typically 2% from the measured one, and at worst 35% too low."}, "notes": ["The indices and the reflectance, at normal incidence, hold well below the gap and above the vibrations, and the polarisability is by Clausius and Mossotti's relation. A single permittivity is a mean over directions, and the single index and the reflectance follow from the mean electronic permittivity. The principal indices are listed lowest first, and the birefringence is their spread.", "Tensors have x along a and y in the plane of a and b, and a Born tensor is that of the atom at its site's listed position, with a row for each direction of the field. An element's sites are numbered in the structure's order.", "The structure's stability wasn't tested in HSE06.", "The values leave out spin–orbit coupling.", "The remaining notes are on the crystal's structure and ground state.", "Without spin–orbit coupling, the gap in r²SCAN+rVV10 of a halide of Tl or Pb is typically about 10% too narrow.", "With spin–orbit coupling a gap in r²SCAN+rVV10 is usually too narrow, so it needn't be nearer the real one than the gap without."], "caution": "Some of these results are doubtful; see the notes after them.", "structure": {"cell": {"a": 8.013, "b": 11.23, "c": 7.682}, "sites": [["Cs", "4c", 0.0592, 0.25, 0.4824], ["Pb", "4a", 0, 0, 0], ["Cl", "4c", 0.4925, 0.25, 0.5655], ["Cl", "8d", 0.2011, 0.5343, 0.6971]], "relaxed_in": "r²SCAN+rVV10", "starting_structure": "a calculated one from the Open Quantum Materials Database"}, "values": {"electronic_permittivity": 3.42, "refractive_index": 1.85, "principal_refractive_indices": [1.832, 1.851, 1.864], "birefringence": 0.032, "reflectance_below_the_gap": 0.089, "electronic_polarisability_Å3_per_formula_unit": 18.4, "electronic_permittivity_tensor": [[3.43, 0, 0], [0, 3.47, 0], [0, 0, 3.36]], "born_charges_e": [{"site": "Cs", "mean": 1.29, "tensor": [[1.28, 0, 0.09], [0, 1.32, 0], [0.08, 0, 1.28]]}, {"site": "Pb", "mean": 3.72, "tensor": [[3.8, -0.03, -0.33], [-0.02, 3.77, -0.24], [0.28, 0.34, 3.58]]}, {"site": "Cl1", "mean": -1.69, "tensor": [[-0.74, 0, -0.05], [0, -3.5, 0], [-0.03, 0, -0.82]]}, {"site": "Cl2", "mean": -1.66, "tensor": [[-2.17, 0.06, 1.27], [0.04, -0.8, -0.01], [1.3, -0.03, -2.02]]}]}, "ground_state": {"method": "r²SCAN+rVV10", "program": "dft", "energy_above_hull_meV_per_atom": 10, "magnetic_order": "none"}, "notes_on_the_results": {"notes": ["Those differ slightly, which adds to the error of any difference between the runs, and can by itself fail a check.", "The field's k-mesh was a little too coarse. So HSE06's response is corrected by two thirds of the change that r²SCAN shows from that mesh to a converged one, since HSE06's electronic permittivity changed by about that share in our tests. Uncorrected, the mean electronic permittivity is 3.36."]}, "run_times": {"this_property": ["HSE06 single point (20 atoms, 8 k-points): 13 s on 16 vCPUs (AMD EPYC).", "HSE06 DFPT permittivity and Born charges with their ground state (20 atoms, 8 k-points): 16 min on 32 vCPUs (Intel Xeon).", "r²SCAN DFPT permittivity and Born charges with their ground state (20 atoms, 8 k-points): 48 s on 16 vCPUs (AMD EPYC).", "r²SCAN DFPT permittivity and Born charges with their ground state (20 atoms, 24 k-points, 100-point k-mesh for the density and further k-points of its own for the field's response): 71 s on 16 vCPUs (AMD EPYC).", "Together these used 9.0 vCPU-hours."]}}